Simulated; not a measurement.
{"formula": "ZnMnCl6", "space_group": "P-31m", "property": "magnetic ground state among collinear orders", "method": {"name": "r²SCAN+U+rVV10 (U = 1.7 eV on Mn)", "program": "dft", "known_error": "On oxides and halides with a U in our tests, it told rightly whether a magnet has a net moment or is an antiferromagnet in 158 of 184, missed measured ordered moments by 0.3 μB on average, and gave an order to 10 of 11 that really have none. Its competing phases and elements may have used any of our builds. Put on one zero, their energies agreed within 0.13 meV per atom in nine of ten, but about one magnetic run in fifty ended in another state."}, "notes": ["The moments are spins alone, and a site's is that within a sphere whose radius is about 0.4 of its atom's shortest bond.", "In our tests on five chlorides and bromides, the gap in r²SCAN with a U was up to 1.5 eV too narrow."], "caution": "Some of these results are doubtful; see the notes after them.", "structure": {"cell": {"a": 6.052, "c": 5.939}, "sites": [["Zn", "1a", 0, 0, 0], ["Mn", "1b", 0, 0, 0.5], ["Cl", "6k", 0.304, 0, 0.269]], "relaxed_in": "r²SCAN+U+rVV10 (U = 1.7 eV on Mn)", "starting_structure": "a calculated one from the Alexandria database"}, "values": {"magnetic_order": "antiferromagnetic", "kind_of_order_is_decided_in_this_method": true, "net_moment_μB_per_formula_unit": 0.0, "site_moments_μB": {"Mn": [3.16, -3.16], "Cl": [0.06, -0.06]}, "list_of_orders": [{"order": "the ground state's order (spins opposed in all of the Mn–Mn pairs at 5.94 Å and none at 6.05 Å)", "energy_meV_per_magnetic_atom": -1.4}, {"order": "parallel spins", "energy_meV_per_magnetic_atom": 0}, {"order": "spins opposed in all of the Mn–Mn pairs at 5.94 Å and 2/3 at 6.05 Å", "energy_meV_per_magnetic_atom": 1.0}, {"order": "spins opposed in none of the Mn–Mn pairs at 5.94 Å and 2/3 at 6.05 Å", "energy_meV_per_magnetic_atom": 2.6}]}, "ground_state": {"method": "r²SCAN+U+rVV10", "program": "dft", "energy_above_hull_meV_per_atom": 70}, "notes_on_the_results": {"notes": ["By their coarse meshes of k-points, the list's energies can be several meV off.", "The crystal's relaxation began in space group C2/m with 8 atoms in the primitive cell, and ended within 0.03 Å of the higher symmetry of space group P-31m.", "Another structure of this formula, one built by analogy with a form of FeHfCl₆, in space group P-31c, lies 48 meV per atom below the crystal.", "Spins are opposed in all of the Mn–Mn pairs at 5.94 Å and in none at 6.05 Å. The spins form alternating (001) layers, 5.9 Å apart.", "This is the lowest state found from eight collinear starts. The list's distances and energies, per Mn, are from rougher runs with fewer k-points, on the structure relaxed from parallel spins. With the two compared states relaxed and with the full k-points, this state lies 1.4 meV per Mn below parallel spins."]}}